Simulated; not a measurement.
{"formula": "As2Te2S", "space_group": "P-1", "property": "phonon spectrum", "method": {"name": "harmonic phonons by finite displacements in r²SCAN+rVV10", "program": "The DFT code for the forces and phonopy 4.13 for the interpolation, with our own scripts for the force constants and sums", "known_error": "In our tests of r²SCAN on insulators without moments, the highest optical frequency at Γ, without any longitudinal shift, was typically 1.3% from the measured one (91 crystals) and the entropy at 298 K 1.2% (62), with nine in ten within about 6 and 4%, but one soft polar mode was 30% too low."}, "notes": ["The force constants are from frozen waves at 8 distinct wavevectors, on a superlattice that is at least 12 Å across.", "The LO–TO splitting is from Born charges and ε∞ found by perturbation theory with r²SCAN.", "The optical frequencies at Γ are without the shift of the longitudinal modes.", "The sums over the modes are given whether or not the crystal survives to each temperature, and leave out anharmonicity and thermal expansion.", "An instability between the calculated wavevectors could be missed, as could a weak one to a uniform strain.", "The Debye temperature is that of a Debye spectrum with the same mean frequency, and can lie far from the usual one, which rests on the sound waves.", "Wavevectors q are in the reciprocal axes of the conventional cell.", "The values leave out spin–orbit coupling."], "caution": "Some of these results are doubtful; see the notes after them.", "structure": {"cell": {"a": 6.094, "b": 6.685, "c": 7.64, "alpha": 80.08, "beta": 79.14, "gamma": 77.26}, "sites": [["As", "2i", 0.0673, 0.2429, 0.2349], ["As", "2i", 0.3547, 0.7342, 0.1245], ["Te", "2i", 0.2194, 0.2193, 0.8892], ["Te", "2i", 0.399, 0.3708, 0.3314], ["S", "2i", 0.2, 0.9068, 0.361]], "relaxed_in": "r²SCAN+rVV10", "starting_structure": "a calculated one from the Alexandria database"}, "values": {"has_imaginary_modes": false, "highest_frequency_cm-1": 370, "optical_frequencies_at_gamma_cm-1": [37, 46, 47, 52, 56, 67, 75, 82, 82, 87, 92, 108, 116, 146, 154, 177, 180, 184, 187, 191, 199, 212, 219, 305, 308, 358, 363], "highest_longitudinal_frequency_at_gamma_cm-1": 370, "frequencies_at_zone_boundary_cm-1": {"q = (0, 0, 1/2)": [17, 24, 30, 38, 43, 50, 51, 54, 63, 75, 76, 87, 87, 95, 108, 115, 139, 158, 177, 178, 187, 187, 195, 197, 214, 218, 303, 311, 359, 367], "q = (1/2, 1/2, 1/2)": [20, 39, 41, 45, 49, 59, 62, 67, 69, 72, 79, 90, 95, 96, 108, 113, 143, 144, 182, 185, 189, 195, 202, 204, 215, 217, 305, 311, 354, 359], "q = (0, 1/2, 0)": [21, 27, 36, 40, 41, 48, 54, 60, 69, 70, 77, 82, 90, 93, 110, 120, 144, 147, 181, 182, 190, 191, 196, 198, 212, 218, 306, 315, 358, 362], "q = (1/2, 0, 1/2)": [22, 31, 35, 39, 47, 51, 56, 62, 69, 74, 79, 87, 91, 98, 101, 117, 147, 151, 177, 183, 191, 194, 198, 200, 217, 221, 307, 309, 359, 362], "q = (1/2, 1/2, 0)": [26, 37, 42, 48, 50, 57, 63, 65, 66, 74, 84, 87, 92, 101, 107, 116, 127, 151, 183, 187, 190, 193, 202, 205, 212, 220, 306, 311, 354, 361], "q = (0, 1/2, 1/2)": [28, 30, 37, 39, 42, 48, 58, 61, 68, 71, 79, 81, 90, 96, 115, 118, 131, 151, 181, 182, 186, 190, 197, 200, 214, 215, 308, 309, 358, 364], "q = (1/2, 0, 0)": [29, 37, 40, 41, 48, 48, 58, 63, 70, 75, 76, 86, 92, 95, 108, 111, 136, 156, 176, 183, 191, 194, 199, 200, 214, 224, 305, 309, 360, 364]}, "dispersion_cm-1": {"(ζ, 0, 0)": {"ζ = 0": [0, 0, 0, 37, 47, 47, 52, 56, 67, 76, 81, 82, 88, 92, 108, 116, 146, 154, 177, 180, 187, 187, 191, 202, 212, 220, 306, 308, 363, 363], "ζ = 1/4*": [17, 23, 32, 44, 46, 49, 53, 60, 68, 74, 78, 83, 91, 94, 108, 115, 140, 155, 177, 182, 190, 192, 194, 201, 213, 222, 305, 309, 361, 364], "ζ = 1/2": [29, 37, 40, 41, 48, 48, 58, 63, 70, 75, 76, 86, 92, 95, 108, 111, 136, 156, 176, 183, 191, 194, 199, 200, 214, 224, 305, 309, 360, 364]}, "(0, ζ, 0)": {"ζ = 0": [0, 0, 0, 37, 47, 47, 52, 56, 67, 78, 81, 82, 87, 92, 109, 116, 146, 154, 180, 183, 184, 187, 191, 202, 212, 219, 308, 313, 363, 363], "ζ = 1/4*": [14, 15, 33, 36, 47, 51, 53, 59, 68, 70, 76, 83, 88, 93, 109, 118, 145, 151, 180, 183, 187, 189, 194, 201, 212, 218, 306, 315, 360, 362], "ζ = 1/2": [21, 27, 36, 40, 41, 48, 54, 60, 69, 70, 77, 82, 90, 93, 110, 120, 144, 147, 181, 182, 190, 191, 196, 198, 212, 218, 306, 315, 358, 362]}, "(0, 0, ζ)": {"ζ = 0": [0, 0, 0, 37, 47, 47, 52, 56, 67, 75, 81, 82, 87, 92, 108, 116, 147, 154, 177, 180, 184, 187, 191, 201, 212, 219, 307, 308, 363, 363], "ζ = 1/4*": [11, 16, 26, 34, 45, 48, 52, 55, 65, 75, 78, 85, 87, 94, 108, 115, 142, 157, 177, 179, 186, 187, 193, 199, 213, 219, 304, 310, 360, 366], "ζ = 1/2": [17, 24, 30, 38, 43, 50, 51, 54, 63, 75, 76, 87, 87, 95, 108, 115, 139, 158, 177, 178, 187, 187, 195, 197, 214, 218, 303, 311, 359, 367]}}, "density_of_states": {"bin_width_cm-1": 20, "percent_of_modes": [1, 9, 13, 12, 10, 7, 2, 5, 2, 16, 8, 1, 0, 0, 0, 7, 0, 3, 3]}, "mean_frequency_cm-1": 142, "mean_frequency_by_element_cm-1": {"As": 151, "Te": 90, "S": 228}, "debye_temperature_of_the_mean_frequency_K": 272, "widest_gap_cm-1": 79, "branch_groups": [{"branches": 16, "range_cm-1": [0, 120], "kinetic_energy_percent": {"Te": 57, "As": 32, "S": 11}}, {"branches": 2, "range_cm-1": [127, 158], "kinetic_energy_percent": {"S": 49, "As": 38, "Te": 14}}, {"branches": 8, "range_cm-1": [176, 224], "kinetic_energy_percent": {"As": 66, "Te": 32}}, {"branches": 2, "range_cm-1": [303, 316], "kinetic_energy_percent": {"S": 77, "As": 22}}, {"branches": 2, "range_cm-1": [354, 370], "kinetic_energy_percent": {"S": 77, "As": 23}}], "zero_point_energy_meV_per_atom": 26.4, "vibrational_free_energy_meV_per_atom": {"50 K": 25, "100 K": 18, "200 K": -9, "298 K": -47, "600 K": -207, "1000 K": -477}, "vibrational_entropy_J_per_K_mol_atoms": {"50 K": 8.5, "100 K": 18.4, "200 K": 32.4, "298 K": 41.6, "600 K": 58.5, "1000 K": 71.1}, "isochoric_heat_capacity_J_per_K_mol_atoms": {"50 K": 11.0, "100 K": 17.6, "200 K": 22.3, "298 K": 23.6, "600 K": 24.6, "1000 K": 24.8}, "isochoric_specific_heat_at_298_K_J_per_g_K": 0.27, "mean_on_site_force_constant_N_per_m": {"As": 130, "Te": 89, "S": 123}, "rms_displacement_along_one_axis_at_298_K_Å": null, "rms_displacement_along_one_axis_at_0_K_Å": null, "rms_displacement_by_axis_at_298_K_Å": null}, "ground_state": {"method": "r²SCAN+rVV10", "program": "dft", "energy_above_hull_meV_per_atom": 59, "magnetic_order": "none"}, "notes_on_the_results": {"notes": ["No mode is imaginary at the wavevectors that were calculated. Between them the interpolation dips to 3i cm⁻¹ in a few modes, which is probably its own error.", "The zone's boundary is listed only where a wave doubles the cell. The softest mode there has 59% of its kinetic energy on Te and 34% on As, and moves the atoms mostly along b.", "The displacements are unsettled and may be far off, and the sums at 50 to 200 K are less sure than the rest, since they rest on the longest waves, which the interpolation makes too soft.", "The dispersion's lines are in the reciprocal axes of the conventional cell, and run from Γ up to the wave that doubles the primitive cell. A point with * is interpolated, which is least sure for the lowest branches, and can make a real mode imaginary. At ζ = 0 the longitudinal modes have their shift for that direction. Here the interpolation may well make the lowest modes too soft.", "The remaining notes are on the crystal's structure and ground state.", "The crystal's relaxation moved far from the starting structure.", "Another structure of this formula, one built by analogy with a form of Bi₂Te₂S, in space group R-3m, whose strongest bonds, judged by their lengths, form layers, lies 28 meV per atom below the crystal.", "In r²SCAN+rVV10, a gap as narrow as this crystal's is often half the real one, or less."]}, "run_times": {"this_property": ["r²SCAN+rVV10 single point, 145 runs: from 18 s (10 atoms, 240 k-points) to 96 s (20 atoms, 120 k-points) on 16 vCPUs, summing to 1.9 h.", "r²SCAN DFPT permittivity and Born charges with their ground state (10 atoms, 144 k-points, 360-point k-mesh for the density and further k-points of its own for the field's response): 3.8 min on 16 vCPUs (AMD EPYC).", "phonopy, phonon spectrum and thermal properties from given force constants (10 atoms): 4 s on 4 vCPUs (AMD EPYC).", "phonopy, phonon density of states from given force constants (10 atoms): 3 s on 4 vCPUs (AMD EPYC).", "phonopy, phonon dispersion from given force constants (10 atoms): 2 s on 4 vCPUs (AMD EPYC).", "Together these used 31 vCPU-hours."]}}